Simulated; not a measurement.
{"formula": "Gd", "space_group": "P6_3/mmc", "property": "the elastic constants, and the bulk, shear and Young's moduli, in HSE06+D3", "method": {"name": "small strains in HSE06, starting from the crystal as relaxed in HSE06+D3", "program": "dft", "run_in": "HSE06+D3", "in_general": "The crystal is relaxed in HSE06, with D3 dispersion if its ground state is in HSE06+D3 or has layers, chains or molecules, and strained slightly along each independent direction, in its magnetic order. Each cell's atoms are relaxed on a coarse k-mesh, and r²SCAN's change of stress on a fine one corrects for that, except in magnetic, correlated or nearly gapless insulators. The moduli are Hill's means at 0 K. The DFT code relaxes the crystal and each strained cell's atoms, and gives the stresses. Our own scripts combine them and fit the constants."}, "caution": "Some of these results are doubtful; see the notes after them.", "structure": {"cell": {"a": 3.57, "c": 5.767}, "sites": [["Gd", "2c", "1/3", "2/3", 0.25]], "relaxed_in": "HSE06+D3", "starting_structure": "a measured one from the Crystallography Open Database"}, "values": {"bulk_modulus_in_HSE06+D3_in_GPa": 41, "shear_modulus_in_HSE06+D3_in_GPa": 31, "Young's_modulus_in_HSE06+D3_in_GPa": 74}, "notes_on_the_results": {"notes": ["The DFT code strained the relaxed crystal in HSE06+D3. Its largest moment is 7.54 μB. Its stresses are corrected for a coarse k-mesh by runs of r²SCAN+rVV10. r²SCAN has next to no gap there, so that correction is rough.", "Elastic constants in GPa (atoms relaxed under strains of about 2%, x along a and y in the plane of a and b): C₁₁ = 86.9, C₁₂ = 26.1, C₁₃ = 14.9, C₃₃ = 85.3, C₄₄ = 28.3.", "A polycrystal, by Hill's mean: bulk modulus 41.2 GPa, shear modulus 30.8 GPa, Young's modulus 73.9 GPa, Poisson's ratio 0.20.", "With 1,176 k-points on the coarse mesh in place of 847, the bulk and shear moduli are 41.1 and 30.6 GPa, and single strains' stiffnesses move by up to 1%.", "Held at the hybrid's lattice and not its own, and with its atoms relaxed, r²SCAN+rVV10 gives a bulk modulus of 43.7 GPa and a shear modulus of 27.2 GPa."], "on_the_method": {"caveats": ["The DFT code strained the relaxed crystal in HSE06+D3. Its largest moment is 7.54 μB. Its stresses are corrected for a coarse k-mesh by runs of r²SCAN+rVV10.", "r²SCAN has next to no gap there, so that correction is rough.", "With 1,176 k-points on the coarse mesh in place of 847, the bulk and shear moduli are 41.1 and 30.6 GPa, and single strains' stiffnesses move by up to 1%."]}}, "run_times": {"this_calculation": ["r²SCAN+rVV10 relaxation in a fixed cell for the elastic constants, 5 runs (2 atoms, 7,406 k-points, spin-polarised): from 25 s (1 step) to 6.1 min (3 steps) on 16 vCPUs, summing to 13 min.", "HSE06+D3 relaxation in a fixed cell for the elastic constants, 5 runs (2 atoms, 847 k-points, spin-polarised): from 2.2 min (1 step) to 7.6 min (2 steps) on 16 vCPUs, summing to 23 min.", "r²SCAN+rVV10 single point for the elastic constants, 12 runs (2 atoms, spin-polarised): from 23 s (847 k-points) to 80 s (7,406 k-points) on 4 vCPUs (AMD EPYC), summing to 10 min.", "r²SCAN+rVV10 single point for the elastic constants, 2 runs (2 atoms, 7,406 k-points, spin-polarised): 1.8 to 2.5 min each on 16 vCPUs (Intel Xeon).", "HSE06+D3 single point for the elastic constants, 4 runs (2 atoms, 1,176 k-points, spin-polarised): 1.9 to 8.2 min each on 16 vCPUs, summing to 20 min.", "Together these used 17 vCPU-hours."]}}